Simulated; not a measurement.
{"formula": "TbErAg2Se4", "space_group": "Cmm2", "property": "point defect", "of": {"defect": "Tm on Tb's site"}, "method": {"name": "HSE06 supercell at one k-point, with the atoms held where r²SCAN left them after a search in PBEsol, and corrected for its size, with the 4f electrons of Tm held in the core, as many as Tm³⁺ has", "program": "VASP 6.6.1, with our DFT code for the band gap and the permittivities, and pydefect 0.10.1 for the correction", "known_error": "This sort of defect wasn't checked systematically, but donors' levels deeper than 0.1 eV were 0.3 eV from measured ones on average, and anion vacancies' 0.5 eV; any level at which the 4f shell of Tm gains or loses an electron is missing, and so is any charge that needs one."}, "notes": ["Charges from +2 to −2 were calculated, in a supercell of 48 atoms whose images lie 9.6 Å apart. There, at one mean-value k-point, away from Γ, VASP relaxed 15 defect structures with PBEsol, and then, with r²SCAN, the best at each charge that the defect held. A relaxation stops, often at its first step in the second functional, once it is predicted to gain under 4 meV more in the first or 8 meV in the second, and that gain is counted. One that runs out of steps may have up to 50 meV left. The size correction (after Kumagai and Oba) uses a static permittivity of 17.3 to 17.9 by axis.", "The 4f electrons of Tm are held in the core, so any band edge, level or trapping that they would bring is left out.", "An electron that might trap itself beside it wasn't sought. Only the nearest neighbours are listed, so longer bonds may be left out.", "The remaining notes are on the crystal's structure and ground state.", "Tb and Er are calculated as trivalent, with their 4f electrons held in the core, so those moments and levels are left out. Their PAW files are pslibrary's, regenerated with an added f projector that was set by agreement with VASP.", "r²SCAN puts Cu's and Ag's filled d levels too high, so such a compound's gap is typically 0.6 to 1.1 eV too narrow, and can close."], "values": {"host_band_gap_eV": 1.82, "stable_charges": [0], "transition_levels": []}, "structure": {"cell": {"a": 9.553, "b": 9.552, "c": 4.262}, "sites": [["Ag", "4c", 0.25, 0.25, 0], ["Tb", "2a", 0, 0, 0.2108], ["Er", "2b", 0, 0.5, 0.7845], ["Se", "4d", 0.204, 0, 0.7191], ["Se", "4e", 0, 0.3005, 0.2757]], "relaxed_in": "r²SCAN", "starting_structure": "a calculated one from the Open Quantum Materials Database"}, "ground_state": {"method": "r²SCAN", "program": "our DFT code", "energy_above_hull_meV_per_atom": 0, "magnetic_order_without_4f_moments": "none"}, "notes_on_the_results": {"notes": ["VASP then ran HSE06 on one of the defect's structures and on the perfect cell, with the atoms held. Those are the states that were stable in r²SCAN or might become so, and the hybrid hasn't tested any other charge. The valence-band top is the perfect cell's highest level, moved by r²SCAN's step from its k-point to the true top, and the gap of 1.8 eV is HSE06's by our DFT code. The 4f electrons of Tb and Er are held in the core, so any band edge, level or trapping that they would bring is left out.", "The defect is neutral at every Fermi level, with no level found in the gap. No positive state was found to be stable in the gap. No negative state was found to be stable in the gap.", "Counting from the valence-band top, the study from r²SCAN's energies, in the same gap, has no level in the gap.", "At a charge of 0, it has 6 Se at 2.82 to 2.88 Å, where Tb had 6 Se at 2.86 to 2.91 Å."]}, "run_times": {"this_property": ["Our DFT code, r²SCAN single point (8 atoms, 48 k-points): 22 s on 4 vCPUs (Intel Xeon).", "Our DFT code, HSE06 single point with band energies (8 atoms, 105 k-points, bands at 3 k-points): 94 s on 16 vCPUs (AMD EPYC).", "Our DFT code, r²SCAN single point with band energies (8 atoms, 108 k-points, bands at 4 k-points): 29 s on 4 vCPUs (Intel Xeon).", "Our DFT code, r²SCAN DFPT Γ-point phonons, permittivity and Born charges with their ground state (8 atoms, 128 k-points, 1,024-point k-mesh for the field's response in a reduced basis): 8.3 min on 16 vCPUs (Intel Xeon).", "pydefect, finite-size charge corrections, 12 runs: 2 s each on 4 vCPUs (Intel Xeon), summing to 24 s.", "Its runs, timed or not, include those on the perfect crystal, and the semilocal search for the defect's structures."]}}